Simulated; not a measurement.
{"formula": "Cr3B4", "space_group": "Immm", "property": "relaxed structure and ground state", "method": {"name": "LDA", "program": "dft", "in_general": "The crystal is relaxed with density functional theory in a plane-wave PAW code, using LDA, the local density approximation, with spin. DFT starts from a learned potential's guess (PET-MAD or PET-OMat) where that lies near the starting structure, and from the starting structure too where the guess goes far. A few collinear magnetic orders are tried wherever a moment survives, and the relaxation keeps the starting symmetry unless such an order lowers it. All this is at 0 K, for perfectly ordered crystals, without zero-point energy, spin–orbit coupling, a Hubbard U or long-range dispersion forces.", "caveats": ["Its PAW files were made for PBE, and in tests two programs' LDA formation energies typically differed by 0.01 eV per atom, and by 0.02 in oxides."]}, "structure": {"cell": {"a": 2.898, "b": 2.859, "c": 12.83}, "sites": [["Cr", "2a", 0, 0, 0], ["Cr", "4j", 0.5, 0, 0.1862], ["B", "4i", 0, 0, 0.4335], ["B", "4j", 0.5, 0, 0.3598]], "relaxed_in": "LDA", "starting_structure": "a measured one from the Crystallography Open Database", "before_relaxation": {"space_group": "Immm", "cell": {"a": 2.952, "b": 2.986, "c": 13.02}, "sites": [["Cr", "2a", 0, 0, 0], ["Cr", "4j", 0.5, 0, 0.1861], ["B", "4i", 0, 0, 0.4351], ["B", "4j", 0.5, 0, 0.3607]]}}, "values": {"volume_Å3_per_atom": 7.59, "density_g_per_cm3": 6.22, "formation_energy_eV_per_atom": -0.518, "band_gap_eV": 0.0, "magnetic_order": "none"}, "measured": ["Measured at an unlisted temperature: a = 2.952 Å, b = 2.986 Å and c = 13.020 Å (Acta Chemica Scandinavica, 1961; COD 1511725). The relaxed volume is 7.4% smaller. In the measured cell, the relaxed fractional coordinates put every atom within 0.03 Å of its measured place."], "notes_on_the_results": {"notes": ["Relaxed Cr₃B₄: space group Immm, 7 atoms in the primitive cell, 7.59 Å³ per atom, 6.22 g/cm³", "Neighbours: Cr1 has 12 B (8 at 2.21 and 4 at 2.30 Å) and 8 Cr (4 at 2.79, 2 at 2.86 and 2 at 2.90 Å). Cr2 has 7 B (2 at 2.10, 4 at 2.12 and 1 at 2.23 Å) and 10 Cr at 2.61 to 2.90 Å. B1 has 3 B (1 at 1.71 and 2 at 1.73 Å) and 6 Cr (2 at 2.10 and 4 at 2.21 Å). B2 has 2 B at 1.73 Å (114° apart) and 7 Cr (4 at 2.12, 1 at 2.23 and 2 at 2.30 Å).", "Formation energy: −0.518 eV per atom, from bcc Cr (space group Im-3m) and α-rhombohedral B (space group R-3m).", "Magnetism: no moments. No lower state came from starting with parallel or opposed spins.", "Band gap (LDA): none, so it is a metal. The density of states at the Fermi level, averaged over about 0.1 eV, is 0.64 per eV per atom."]}, "run_times": {"this_calculation": ["LDA single point, 20 runs: from 3 s (7 atoms, 576 k-points, light settings) to 11 s (14 atoms, 288 k-points, spin-polarised, light settings) on 4 vCPUs (AMD EPYC), summing to 2.1 min.", "LDA single point (14 atoms, 256 k-points, spin-polarised, light settings): 5 s on 16 vCPUs (AMD EPYC).", "LDA relaxation (7 atoms, 675 k-points, 6 steps): 7 s on 4 vCPUs (AMD EPYC).", "LDA single point with band energies (7 atoms, 800 k-points, bands at 623 k-points): 8 s on 4 vCPUs (AMD EPYC).", "Together these used 11 vCPU-minutes."]}}